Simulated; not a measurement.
{"formula": "Sc4Mg", "space_group": "I4/m", "property": "optical response and colour of a metal", "method": {"name": "r²SCAN", "program": "dft", "known_error": "In our tests on 21 metals, its reflectance near 633 nm missed the measured one by 4 percentage points in the median, but by 19 to 28 in copper, TiN and AuAl₂, and in an earlier test by 38 in VN."}, "notes": ["The spectrum is that of independent particles, without local fields or spin–orbit coupling. The free electrons' damping isn't calculated, but taken as 0.1 eV. The transitions between bands are smeared by 0.1 eV, and their lifetimes, which would smooth peaks and dips, are left out.", "A reflectance is a flat surface's at normal incidence, and the colour is that of its mirror reflection in daylight. They and ε are means over polarisations. The film is free-standing and has that mean ε, and the sunlight is AM1.5G. The sphere is far smaller than the wavelength, and a value for a range is a mean over photon energy.", "These are the figures of the magnetic order that is given, and can change much with that order. The plasma energy and colour can be far off if the moments are false.", "The lowest plasmon is taken as the first energy at which ε₁ rises through zero with an ε₂ under 2, or under 5 if that zero is sharp. The strongest peak of energy loss can lie far higher. Over 8 eV ε₁ often grazes zero, so the plasmon can be many eV wide, and another zero could have counted. Its energy hasn't been tested against measurement.", "The remaining notes are on the crystal's structure and ground state.", "r²SCAN can give a metal moments that are too large, or that the real one lacks, and can choose the wrong order."], "caution": "The crystal's structure or ground state is in some doubt; see the notes after the results.", "structure": {"cell": {"a": 7.384, "c": 4.533}, "sites": [["Sc", "8h", 0.1957, 0.3946, 0], ["Mg", "2a", 0, 0, 0]], "relaxed_in": "r²SCAN", "starting_structure": "a calculated one from the Alexandria database"}, "values": {"unscreened_plasma_energy_of_free_electrons_eV": 2.65, "least_unscreened_plasma_energy_over_polarisations_eV": 2.52, "polarisation_of_plasmon_and_onset": "along c", "lowest_plasmon_eV": 12.3, "interband_onset_eV": null, "reflectance_percent": {"450 nm": 47, "550 nm": 49, "633 nm": 54, "650 nm": 56}, "permittivity_at_633_nm": {"ε1": -4.4, "ε2": 12}, "interband_ε2": {"0.5 eV": 68, "0.75 eV": 44, "1 eV": 30, "1.25 eV": 24, "1.5 eV": 18, "2 eV": 12, "3 eV": 8.9, "5 eV": 3.4}, "plasmonic_quality_−ε1/ε2_at_633_nm": 0.36, "colour_CIELAB": {"L*": 76, "a*": 2, "b*": 4, "C*": 4}, "sunlight_absorbed_by_an_opaque_piece_percent": 43, "daylight_through_a_10_nm_film_percent": 37, "width_of_hyperbolic_range_eV": 0.0, "absorption_of_a_small_sphere_in_water_um2_per_um3": {"400 to 700 nm": 25, "700 to 1350 nm": 6.8}, "mean_interband_ε2_from_800_to_2500_nm": 35}, "ground_state": {"method": "r²SCAN", "program": "dft", "energy_above_hull_meV_per_atom": 67, "magnetic_order": "ferromagnetic"}, "notes_on_the_results": {"notes": ["The free electrons' plasma energy is 2.65 eV (2.5 across c and 2.9 along c). The plasmon is given for light polarised along c, where the crystal conducts best. That polarisation's ε₁ first rises through zero at 2.18 eV, but with an ε₂ of 11 that is too damped to count as a plasmon. The lowest zero that is sharp, or has little loss, is the plasmon at 12.30 eV.", "Up to 8 eV, the mean ε₂ of the transitions between bands has a local peak of 7.1 at 6.3 eV. For light polarised along c, the ε₂ of the transitions between bands is already over 1 at 0.3 eV, the lowest energy that is looked at, so no onset is given. A clear window, in which it stays under 1 just above the plasmon, is looked for only where the plasmon lies under 5 eV.", "At 633 nm, depending on the polarisation, it reflects 56% across c and 50% along c, a contrast of 6 points.", "Between 0.5 and 5 eV, a small sphere of it in water absorbs with its most prominent peak at 4.53 eV, where its cross-section for each volume is 106 μm² per μm³ and ε is −2.0 + 3.9i for the polarisation that absorbs most. The sphere's plasmon needs ε₁ near −3.5 and a small ε₂.", "From 2.19 eV to 2.64 eV, ε₁ is negative for one polarisation and positive for another, and that is the widest of several such stretches. But to count as hyperbolic it has to be larger in size than ε₂ in both, and no such range is 0.05 eV wide. Within that stretch it comes nearest at 2.52 eV, where ε is −2.6 + 9.0i across c and 0.96 + 12i along c.", "The remaining notes are on the crystal's structure and ground state.", "Another structure of this formula, one from Alexandria in space group I4/mmm, lies 39 meV per atom below the crystal."]}, "run_times": {"this_property": ["r²SCAN single point with independent-particle optics (5 atoms, 768 k-points, 384-point k-mesh for the optics, 84 bands, k·p interpolation between the k-points, spin-polarised): 88 s on 4 vCPUs (Intel Xeon)."]}}